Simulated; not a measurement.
{"formula": "TiMo3Fe8", "space_group": "P3m1", "property": "magnetic ground state among collinear orders", "method": {"name": "r²SCAN", "program": "dft", "known_error": "On metals of V to Ni other than oxides and halides in our tests, it told rightly whether a magnet has a net moment or is an antiferromagnet in 82 of 96, made strong magnets' net moments 14% too large on average, and gave moments to 13 of 22 that have no magnetic order. Its competing phases and elements may have used any of our builds. Put on one zero, their energies agreed within 0.13 meV per atom in nine of ten, but about one magnetic run in fifty ended in another state."}, "notes": ["The moments are spins alone, and a site's is that within a sphere whose radius is about 0.4 of its atom's shortest bond.", "A label such as Mo1 counts that element's sites, in the structure's order.", "The polarisation is averaged over about 0.1 eV.", "Moments that are too large can reverse the polarisation's sign, as they do in iron.", "r²SCAN puts the magnetic metals Cr, Fe and Co too low in energy beside many of their compounds, so one that has been made can seem unstable, most of all where that element is among its competing phases.", "In our tests r²SCAN made most magnetic metals' net moments too large, a few by over half. A weak moment can be several times too large, and even a large one may not be real."], "caution": "Some of these results are doubtful; see the notes after them.", "structure": {"cell": {"a": 4.811, "c": 7.844}, "sites": [["Ti", "1a", 0, 0, 0], ["Mo", "1a", 0, 0, 0.3853], ["Mo", "1b", "1/3", "2/3", 0.4996], ["Mo", "1b", "1/3", "2/3", 0.8751], ["Fe", "1c", "2/3", "1/3", 0.4385], ["Fe", "1c", "2/3", "1/3", 0.9383], ["Fe", "3d", 0.4974, 0.5026, 0.1892], ["Fe", "3d", 0.8359, 0.1641, 0.6894]], "relaxed_in": "r²SCAN", "starting_structure": "a calculated one from the Alexandria database"}, "values": {"magnetic_order": "ferromagnetic", "kind_of_order_is_decided_in_this_method": true, "net_moment_μB_per_formula_unit": 20.44, "magnetisation_T": 1.51, "site_moments_μB": {"Ti": -0.49, "Mo1": 0.11, "Mo2": 0.19, "Mo3": 0.36, "Fe1": 2.73, "Fe2": 2.63, "Fe3": 2.63, "Fe4": 2.68}, "spin_polarisation_at_fermi_level_percent": 22, "list_of_orders": [{"order": "parallel spins", "energy_meV_per_magnetic_atom": 0}, {"order": "spins opposed in none of the Fe2–Fe4 pairs at 2.41 Å, none of the Fe1–Fe3 pairs at 2.41 Å and all of the Fe1–Fe4 pairs at 2.42 Å", "energy_meV_per_magnetic_atom": 19.3}, {"order": "spins opposed in none of the Fe2–Fe4 pairs at 2.41 Å, all of the Fe1–Fe3 pairs at 2.41 Å and none of the Fe1–Fe4 pairs at 2.42 Å", "energy_meV_per_magnetic_atom": 21}]}, "ground_state": {"method": "r²SCAN", "program": "dft", "energy_above_hull_meV_per_atom": 130}, "notes_on_the_results": {"notes": ["By their coarse meshes of k-points, the list's energies can be several meV off.", "The opposed moments on Ti are too small to count in the order's name, and over 0.5 μB they would make it ferrimagnetic.", "This is the lowest state found from 20 collinear starts. The list's distances and energies, per Fe, are from rougher runs with fewer k-points, on the structure relaxed from parallel spins. With the two compared states relaxed and with the full k-points, the best other state lies 15.3 meV per Fe higher. The list leaves out further states, from +24 up."]}}